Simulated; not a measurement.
{"title": "NF₃ breaking its N–F bond, on bare amorphous Al₂O₃", "sort": "an etchant's dissociation", "process": "chemical etching, by neutral molecules or atoms in a vacuum, with no ions, light or solvent", "equation": "the surface + NF₃(g) → 2 F (each on 1 Al) + NF (on 2 Al and 2 O), with the surface's Al63–O77 formed, and Al54–O90 parted", "notation": "A star marks an atom that is bound to the rest of the solid, a dot a dangling bond, and (g) one molecule or atom in the gas.", "surface": "bare amorphous Al₂O₃.", "molecules": ["NF₃, nitrogen trifluoride"], "series": [{"series": "A molecule breaks one of its bonds on a bare surface (the surface: bare amorphous Al₂O₃)", "what_changes": "the etchant", "here": "NF₃"}, {"series": "A molecule breaks one of its bonds on a bare surface (the etchant: NF₃)", "what_changes": "the surface and its site", "here": "bare amorphous Al₂O₃"}], "method": {"slab": "The slab was cut from a glass that the learned potential PET-MAD-S 1.6 quenched from the melt, and that r²SCAN+rVV10 relaxed to zero stress. Its lower part is held, and carries three split water molecules. That potential placed the water, and annealed the slab, and r²SCAN+rVV10 then chose among several forms. For this record DFT relaxed all but the 52 held atoms of the slab's 99 (Al₃₆H₆O₅₇), in a periodic cell of 10.36 by 10.70 Å at 90° (1.11 nm²) that is 27.5 Å high. The cell's sides and the held atoms' places were set beforehand, with our DFT code, another plane-wave PAW code.", "dft": "Plane-wave PAW DFT in VASP 6.6.1, with a cutoff of 500 eV, the Γ point alone, Gaussian smearing of 0.01 eV and a dipole correction. Each gas is one molecule in a box, at the same cutoff. The PAW datasets are VASP's Al, F_GW_new, H_GW, N_GW_new and O_GW_new, whose projectors are applied in real space on slabs. Structures were converged on r²SCAN+rVV10's own forces, to 0.03 eV/Å unless a doubt says otherwise, by our optimiser, in which a learned potential only chooses the next point. Each energy is then a single point from a fresh start, with its total moment held at a whole number. Where a closed shell on a slab had orbitals that polarise easily, or a narrow gap, a start with opposed moments was tried too, and a triplet if that won, if the gap was narrow or, in r²SCAN+rVV10, if one atom had filled and empty levels close together. A molecule with a small gap was tried at other total moments. Other methods began from r²SCAN+rVV10's moments, and on a slab kept an open shell's total. The lowest state is given, and that search can miss a lower one. The values in HSE06-D3(BJ), rev-vdW-DF2 and RPBE are such single points on r²SCAN+rVV10's structures, and not those methods' own minima or saddles. RPBE has no dispersion term, so can put a state that dispersion binds, as it does a large adsorbed molecule, far too high. Short launches in RPBE start each run, seed its spins, and print the charges of r²SCAN+rVV10's orbitals, which they then hold still. Their energies and forces, of which VASP can warn, aren't used. HSE06's exact exchange is on VASP's coarser grid (PRECFOCK = Fast), which by an estimate puts about 1% of such cases off by 0.02 to 0.05 eV, or over 10% of a small value.", "search": "Paths were searched with the potential PET-MAD (PET-MAD-S 1.6, learned from r²SCAN without spin), with D3(BJ) added. From 16 choices of reacting atoms it relaxed 112 poses with the bonds half made, tried to climb from 18 of them to saddles, and drove the bonds from 10 other starts, and found 6 paths, repeats included. 2 of the lowest paths were then tried in DFT. The record gives one that runs downhill from the gas if there is one, and otherwise the lowest, preferring those without side reactions. Each saddle has a negative curvature in DFT, and was followed down on both sides. A lower path, or another reaction altogether, may exist. Any barrier between the gas and the path's start wasn't searched for in DFT. Beside those counts, a second search from 40 new starts, with another learned potential, offered DFT no further path. The lowest product was sought from poses of the whole gas, and then by 201 relaxations in another learned potential, with the fragments set down at random sites or as in like cases' products. DFT relaxed 4 of the forms that those searches gave. The times that are listed leave out those searches' runs on the potentials.", "zero_point_terms": "They are harmonic, from the vibrations of 9 atoms at and around the reacting bonds, with all the others held. DFT's are from central differences of 0.03 Å, which soften the turning of an X–H, so that a free H₂'s or HF's reads up to about 200i cm⁻¹. "}, "known_errors": ["This sort of step hasn't been checked against measurements. Where 17 saddles from the same search were set against experiments, mostly for small molecules on silicon and metals, r²SCAN+rVV10's energy from the gas was off by 0.38 eV on average (70% of their mean size), and too low in 16. These checks, and any counts of repeated searches, are from calculations in our DFT code, another code. The quickest 26 of 28 steps that were searched afresh in both codes had the same sort of outcome, though in one a search found only a part of the path. Their r²SCAN+rVV10 barriers and other energies differed by a mean 0.018 eV (under 2%), and by at most 0.05 eV but for two reaction energies (0.13 and 0.28 eV), whose searches probably found different products. The other 2 weren't compared.", "In a random 44 steps with a whole barrier, a harder search from another seed moved that by a mean 0.04 eV (3%), and lowered no highest saddle by over 0.05 eV, but in two it found only a barrier 0.3 or 0.5 eV (5 or 48%) higher. Of eight with a partial or stray path, it lowered one by 1.05 eV (75% of those barriers' mean). Of 11 with no barrier, it gave a saddle in one. ", "Energies are electronic ones, extrapolated to no smearing, with no zero-point, thermal or entropy terms and no spin–orbit coupling. They hold for this slab and coverage, and the slab's size wasn't varied for this case.", "The usual search tries only some starts, at nearby pairs of sites, so for a dissociation it can miss a much easier route, such as an attack from another side or by a farther atom."], "doubts": ["This is one patch of 1.1 nm² of one glass, whose sites differ from each other and from other patches'.", "Some of these results are doubtful; see the notes after them."], "reacting_bonds": {"mechanism_searched": "One N–F bond parts. The halves were drawn towards open atoms of the surface, but are free to end anywhere, or to part further.", "site_and_mechanism": "with F drawn to Al and N to O", "bonds_to_break": ["F101–N100"], "pairs_that_the_search_drew_together": ["Al88–F101", "O71–N100"]}, "outcome": "One saddle was found on the path. The lowest product found with no other bond of the gas parted is F (on 1 Al) + NF₂ (on 1 O).", "values": [{"quantity": "barrier", "definition": "The energy of the saddle less that of the adsorbed complex. The path itself starts 0.06 eV above the latter, and no barrier between those two was calculated.", "eV": {"r²SCAN+rVV10": 0.14, "HSE06-D3(BJ)": 0.35, "rev-vdW-DF2": 0.05, "RPBE": 0.0}}, {"quantity": "saddle's energy from the gas", "definition": "The energy of the saddle less that of the reactants apart. It's negative where the saddle lies below the gas's level.", "eV": {"r²SCAN+rVV10": -0.36, "HSE06-D3(BJ)": -0.06, "rev-vdW-DF2": -0.32, "RPBE": 0.02}}, {"quantity": "reverse barrier", "definition": "The energy of the saddle less that of the path's end.", "eV": {"r²SCAN+rVV10": 3.85, "HSE06-D3(BJ)": 3.97, "rev-vdW-DF2": 3.64, "RPBE": 3.27}}, {"quantity": "adsorption energy", "definition": "The energy of the adsorbed complex less that of the reactants apart. It's negative where the gas binds, before it reacts. Only places near the reacting sites were searched.", "eV": {"r²SCAN+rVV10": -0.5, "HSE06-D3(BJ)": -0.42, "rev-vdW-DF2": -0.37, "RPBE": 0.02}}, {"quantity": "reaction energy", "definition": "The energy of the path's end less that of the reactants apart. It's negative where the step releases energy. The product is the minimum in which this path ends, and may not be the lowest.", "eV": {"r²SCAN+rVV10": -4.21, "HSE06-D3(BJ)": -4.03, "rev-vdW-DF2": -3.96, "RPBE": -3.25}}, {"quantity": "reaction energy to the lowest product found, with no further reaction", "definition": "The energy of the same bond's splitting, to the lowest product of a separate search over sites and conformers, which a learned potential proposed and DFT relaxed. No path to that product was calculated. This case's series take this value. In it N100 is bonded to O71, F103 and F102; F101 is bonded to Al88. The path's own product is lower, but has reacted further.", "eV": {"r²SCAN+rVV10": -2.86, "HSE06-D3(BJ)": -2.7, "rev-vdW-DF2": -2.63, "RPBE": -2.07}, "agreement": "The slab's 3 methods with dispersion agree on the sign, and span 0.23 eV, or 8% of r²SCAN+rVV10's value. RPBE, without dispersion, has the same sign as r²SCAN+rVV10."}], "notes": ["In the potential, 2 of the 6 paths that were found reached the product with no saddle."], "states": {"about": "All of these are r²SCAN+rVV10's, unless a key names another method. An atom's number is its place in the cell, and a bonded neighbour is any atom within about 1.3 times the sum of the covalent radii, which at a saddle can be a mere contact. Energies count from the surface before the step, with any arriving gas far away. An imaginary wavenumber is from DFT's curvature along a direction that the optimiser's model gave, so its size is roughly a lower limit. A slab's gap and edges are those of the whole thin slab at its k-points, surface states and underside included, so they aren't the material's own. Where a molecule has no bound empty level, its LUMO is a state of its box. The dipole is the whole cell's, and is positive where its positive end is on top. Bader's charges are from VASP's smooth valence density, in basins that critic2 found, and in tests lay up to 0.23 e from those of our DFT code (about 6% of Si's, and 10% of H's). ", "in_order": [{"state": "the surface before the step", "is": "a minimum", "bonded_neighbours_Å": {"O71": "Al88 1.67, Al89 1.77", "Al88": "O71 1.67, O82 1.68, O61 1.76"}, "bader_charges_e": {"O71": -1.61, "Al88": 2.44}, "gap_eV": {"r²SCAN+rVV10": 4.3, "HSE06-D3(BJ)": 5.36}, "band_edges_from_the_vacuum_eV": {"r²SCAN+rVV10": {"highest_filled": -7.2, "lowest_empty": -2.9}, "HSE06-D3(BJ)": {"highest_filled": -8.05, "lowest_empty": -2.69}}, "dipole_e_Å": -0.66}, {"state": "the arriving gas", "is": "a molecule of NF₃", "lengths_Å": {"F101–N100": 1.38}, "bonded_neighbours_Å": {"N100": "F103 1.38, F102 1.38, F101 1.38", "F101": "N100 1.38"}, "bader_charges_e": {"N100": 0.9, "F101": -0.3}, "homo_lumo_gap_eV": {"r²SCAN+rVV10": 8.01, "HSE06-D3(BJ)": 9.67}}, {"state": "the adsorbed complex", "is": "a minimum off the path, the lowest that was found with the gas whole, which may lie at another site", "energy_eV": -0.5, "lengths_Å": {"F101–N100": 1.36, "N100–Al88": 2.19, "F101–Al88": 3.01}, "bonded_neighbours_Å": {"Al88": "O71 1.68, O82 1.69, O61 1.77, N100 2.19", "N100": "F102 1.36, F101 1.36, F103 1.37, Al88 2.19", "F101": "N100 1.36"}, "bader_charges_e": {"Al88": 2.46, "N100": 0.79, "F101": -0.27, "sum over the atoms from the gas": -0.02}, "gap_eV": {"r²SCAN+rVV10": 4.3, "HSE06-D3(BJ)": 5.37}, "dipole_e_Å": -0.36, "other_bonds_since_the_reactants": "Al88–N100 formed"}, {"state": "the path's start", "is": "a minimum", "energy_eV": -0.44, "lengths_Å": {"F101–N100": 1.56, "Al88–F101": 1.98, "O71–N100": 3.04}}, {"state": "the saddle", "is": "a saddle", "energy_eV": -0.36, "lengths_Å": {"F101–N100": 1.61, "Al88–F101": 1.94, "O71–N100": 3.06}, "bonded_neighbours_Å": {"O71": "Al88 1.68, Al89 1.77", "Al88": "O71 1.68, O82 1.69, O61 1.78, F101 1.94", "N100": "F102 1.33, F103 1.34, F101 1.61", "F101": "N100 1.61, Al88 1.94"}, "bader_charges_e": {"O71": -1.61, "Al88": 2.48, "N100": 0.94, "F101": -0.47, "sum over the atoms from the gas": -0.04}, "gap_eV": {"r²SCAN+rVV10": 1.38, "HSE06-D3(BJ)": 2.78}, "dipole_e_Å": -0.23, "other_bonds_since_the_reactants": "Al63–O77 formed, and Al54–O90 parted"}, {"state": "the path's end", "is": "a minimum", "energy_eV": -4.21, "lengths_Å": {"F101–N100": 2.78, "Al88–F101": 1.65, "O71–N100": 1.45}, "bonded_neighbours_Å": {"O71": "N100 1.45, Al88 1.89, Al89 1.96", "Al88": "F101 1.65, O82 1.70, O61 1.79, O71 1.89, N100 2.50", "N100": "O90 1.40, O71 1.45, F102 1.41, Al89 2.50, Al88 2.50", "F101": "Al88 1.65"}, "bader_charges_e": {"O71": -0.99, "Al88": 2.49, "N100": 0.61, "F101": -0.85, "sum over the atoms from the gas": -1.42}, "gap_eV": {"r²SCAN+rVV10": 4.5, "HSE06-D3(BJ)": 5.57}, "dipole_e_Å": -0.94, "other_bonds_since_the_reactants": "Al63–O77, Al75–F103, Al88–N100, Al89–N100 and O90–N100 formed, and Al54–O90 and N100–F103 parted"}]}, "structures": {"about": "Positions in Å of the reacting groups and the atoms that hold them, with the vacuum along +z. The minima and saddles are r²SCAN+rVV10's. The slab is periodic in its plane, so two bonded atoms may be printed a cell apart.", "the saddle": "O61 11.10 5.60 14.82; O71 8.80 6.76 16.09; Al75 8.73 2.69 14.83; O82 11.57 8.15 15.58; Al88 10.46 6.90 15.85; Al89 7.74 5.66 15.19; O90 8.51 4.12 15.70; N100 10.45 4.77 17.75; F101 11.14 6.21 17.52; F102 9.51 5.10 18.62; F103 11.39 4.20 18.51", "the path's end": "O61 11.09 5.53 14.83; O71 8.90 6.26 16.28; Al75 8.58 2.52 15.01; O82 11.35 8.13 15.30; Al88 10.71 6.76 16.07; Al89 7.56 5.62 15.01; O90 8.39 4.20 15.89; N100 9.16 4.93 16.79; F101 11.37 6.44 17.55; F102 8.39 4.89 17.97; F103 7.18 1.96 15.83"}, "notes_on_the_results": {"doubts": ["By the saddle, Al63–O77 formed too. The search didn't ask for that, and the energies include it.", "By the path's end, N100–F103 parted too. The search didn't ask for that, and the energies include it."]}, "run_times": ["search for the step's paths with the learned potential PET-MAD and D3(BJ) (103 atoms): 4,001 s on 16 vCPUs (AMD EPYC).", "starts for a second search with the learned potential PET-MAD and D3(BJ) (103 atoms): 417 s on 8 vCPUs (AMD EPYC).", "searches for saddles and their ends with a learned potential, and not DFT (103 atoms): 161 s on one shared H100.", "r²SCAN+rVV10 relaxation in VASP, with the learned potential PET-MAD choosing the steps, 9 runs (99 to 103 atoms): 183 to 7,430 s each on 32 vCPUs (AMD EPYC, Intel Xeon).", "r²SCAN+rVV10 single point in VASP, after a rough start in RPBE, 11 runs (99 to 103 atoms): 172 to 4,142 s each on 32 vCPUs (AMD EPYC, Intel Xeon).", "r²SCAN+rVV10 relaxation of a molecule in VASP, with the learned potential PET-MAD choosing the steps (4 atoms): 192 s on 8 vCPUs (AMD EPYC).", "r²SCAN+rVV10 single point of a molecule in VASP, after a rough start in RPBE (4 atoms): 182 s on 8 vCPUs (AMD EPYC).", "r²SCAN+rVV10 search for saddles and their ends in VASP, with the learned potential PET-MAD choosing the steps (103 atoms): 6,591 s on 32 vCPUs (Intel Xeon).", "rev-vdW-DF2 single point in VASP, after a rough start in RPBE, 5 runs (99 to 103 atoms): 120 to 229 s each on 16 vCPUs (AMD EPYC, Intel Xeon).", "RPBE single point in VASP, after a rough start in RPBE, 5 runs (99 to 103 atoms): 97 to 196 s each on 16 vCPUs (AMD EPYC, Intel Xeon).", "HSE06-D3(BJ) single point in VASP, after a rough start in RPBE, 5 runs (99 to 103 atoms): 285 to 473 s each on 32 vCPUs (AMD EPYC, Intel Xeon).", "rev-vdW-DF2 single point of a molecule in VASP, after a rough start in RPBE (4 atoms): 37 s on 8 vCPUs (AMD EPYC).", "RPBE single point of a molecule in VASP, after a rough start in RPBE (4 atoms): 19 s on 8 vCPUs (AMD EPYC).", "HSE06-D3(BJ) single point of a molecule in VASP, after a rough start in RPBE (4 atoms): 32 s on 8 vCPUs (AMD EPYC).", "r²SCAN+rVV10 force constants by finite differences in VASP, 4 runs (99 to 103 atoms): 1,477 to 4,045 s each on 32 vCPUs (AMD EPYC).", "r²SCAN+rVV10 force constants by finite differences in VASP (4 atoms): 621 s on 8 vCPUs (AMD EPYC)."]}